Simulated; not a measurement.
{"title": "Dissociative adsorption, on W(110), with half a layer of O in threefold hollows (2×1): Si₂Cl₆ dissociates at its bond to SiCl₃", "sort": "dissociative adsorption", "process": "Steps of this sort occur in chemical vapour and atomic layer deposition. These molecules and this surface are one of many combinations that were calculated for comparison, and need not be a working process.", "equation": "Si₂Cl₆ → SiCl₃* + SiCl₃*", "notation": "A star marks what is bound to the surface. SiCl₃ is trichlorosilyl.", "surface": "W(110), with half a layer of O in threefold hollows (2×1)", "molecules": ["Si₂Cl₆, hexachlorodisilane (HCDS)"], "series": [{"series": "on several surfaces: Si₂Cl₆ dissociates at its bond to SiCl₃", "what_changes": "the surface", "here": "W(110), with half a layer of O in threefold hollows (2×1)"}], "method": {"slab": "The slab was cut from the bulk crystal, with 4 atomic layers. The lowest 2 are held at the bulk's places. The cell has r²SCAN+rVV10's own lattice constants. For this record DFT relaxed all but the 32 held atoms of the slab's 72 (W₆₄O₈), in a periodic cell of 10.95 by 10.95 Å at 109° (1.13 nm²) that is 25 Å high.", "dft": "Plane-wave PAW DFT in our DFT code, with a cutoff of 540 eV (around which the plane waves fade out), a 3×3 mesh of k-points centred on Γ, Gaussian smearing of 0.2 eV and a dipole correction. Each gas is one molecule in a box, at the same cutoff. Structures were converged on r²SCAN+rVV10's own forces, to 0.03 eV/Å unless a doubt says otherwise, by our optimiser, in which a learned potential only chooses the next point. Each energy is then a single point with a search for lower electronic states, magnetic ones included. The values in rev-vdW-DF2 and RPBE are such single points on r²SCAN+rVV10's structures, and not those methods' own minima or saddles. RPBE has no dispersion term, so can put a state that dispersion binds, as it does a large adsorbed molecule, far too high.", "search": "Paths were searched with the potential PET-MAD (PET-MAD-S 1.6, learned from r²SCAN without spin), with D3(BJ) added. From 9 choices of reacting atoms it relaxed 240 poses with the bonds half made, tried to climb from 7 of them to saddles, and drove the bonds from 78 other starts, and found 0 paths. The choices were of these sorts: with the molecule's Si brought to an O atom bonded to three W, and its Si to a W atom bonded to one O and ten W; with the molecule's Si brought to an O atom bonded to three W, and its Si to a W atom bonded to two O and ten W; over one W atom; with the molecule's Si brought to a W atom bonded to one O and ten W, and its Si to a W atom bonded to one O and ten W; with the molecule's Si brought to a W atom bonded to two O and ten W, and its Si to a W atom bonded to one O and ten W; with the molecule's Si brought to a W atom bonded to one O and ten W, and its Si to a W atom bonded to two O and ten W; with only the ligand brought to a W atom bonded to one O and ten W. A second learned potential made 65 further searches for saddles and relaxed 200 poses of the adsorbed gas. A path, or another reaction altogether, may exist.", "zero_point_terms": "They are harmonic, from the vibrations of 13 atoms at and around the reacting bonds, with all the others held. Each is for r²SCAN+rVV10's own states, and needn't suit a method whose value is between others. "}, "known_errors": ["This sort of step missed our check against measurements. Against 10 barriers from the gas to the dissociation of H₂, CH₄ and NH₃ on elemental metals, derived from experiments, r²SCAN+rVV10 was off by 0.34 eV on average (55% of their mean size), and too low in 9. Of 24 differences over 0.3 eV between those cases, r²SCAN+rVV10 had the right sign in 24, and was off by 0.26 eV (35%) on average. Most of the references are for a rigid face, where ours relaxes. That of H₂ on Ru is on the way in from the gas, where ours is a later saddle. No precursor was checked.", "In 97 random steps of this kind, searched with one potential, a second search with twice the tries found a path more than 0.1 eV lower, or one with no barrier, in 16, where barriers averaged 0.9 eV. Three slower ones hadn't ended, and neither search can find a mechanism that wasn't among its routes.", "On our structures, mostly of non-metals, VASP's single points repeated 133 of r²SCAN+rVV10's barriers to 0.008 eV on average (1% of their mean size), and 159 reaction energies to 0.012 eV (1%). A finer k-mesh moved such values by under 0.01 eV on average (under 1%), and by 0.17 eV at most.", "Energies are electronic ones, extrapolated to no smearing, with no zero-point, thermal or entropy terms and no spin–orbit coupling. They hold for this slab and coverage, and the slab's size wasn't varied for this case."], "reacting_bonds": {"where_the_product's_search_began": "with the molecule's Si brought to an O atom bonded to three W, and its Si to a W atom bonded to one O and ten W", "bonds_to_break": ["Si73–Si75"], "pairs_that_the_search_drew_together": ["Si73–O72", "Si75–W57"]}, "outcome": "No path for this step was found, so the barrier is unknown. One search ended thus: “The search with the potential found no path.” The surface after the step is the product that the potential put first, relaxed by DFT. The lowest product found is another.", "values": [{"quantity": "barrier", "definition": "No path was found.", "eV": null}, {"quantity": "reaction energy", "definition": "The energy of the surface after the step less that of the reactants apart. It's negative where the step releases energy.", "eV": {"r²SCAN+rVV10": -1.04, "rev-vdW-DF2": -0.68, "RPBE": 1.22}, "agreement": "The slab's 2 methods with dispersion agree on the sign, and span 0.36 eV, or 35% of r²SCAN+rVV10's value. RPBE, without dispersion, has the opposite sign to r²SCAN+rVV10.", "zero_point_term_to_add_eV": {"r²SCAN+rVV10": 0.05}}, {"quantity": "reaction energy to the lowest product found", "definition": "The same equation's energy, to the lowest product of a separate search over sites and conformers, which a learned potential proposed and DFT relaxed. No path to that product was calculated. This case's series take this value. Its route or site, before it relaxed: with the molecule's Si brought to an O atom bonded to three W, and its Si to a W atom bonded to one O and ten W. In it O72 is bonded to Si73, W49, W50 and W61; Si73 is bonded to O72, Cl80, Cl78 and Cl79; Si75 is bonded to Cl74, Cl76, Cl77 and W60.", "eV": {"r²SCAN+rVV10": -2.1, "rev-vdW-DF2": -1.7, "RPBE": 0.38}, "agreement": "The slab's 2 methods with dispersion agree on the sign, and span 0.40 eV, or 19% of r²SCAN+rVV10's value. RPBE, without dispersion, has the opposite sign to r²SCAN+rVV10."}], "states": {"about": "All of these are r²SCAN+rVV10's, unless a key names another method. An atom's number is its place in the cell, and a bonded neighbour is any atom within about 1.3 times the sum of the covalent radii, which at a saddle can be a mere contact. Energies count from the surface before the step, with any arriving gas far away. Where a molecule has no bound empty level, its LUMO is a state of its box. A d band's centre is taken from 10 eV below the Fermi level to 5 eV above. The dipole is the whole cell's, and is positive where its positive end is on top.", "in_order": [{"state": "the surface before the step", "is": "a minimum", "bonded_neighbours_Å": {"W57": "O69 2.04, 10 W at 2.63 to 3.20", "O72": "W60 2.04, W64 2.05, W61 2.07"}, "bader_charges_e": {"W57": 0.38, "O72": -1.14}, "work_function_eV": 5.13, "d_band_centres_from_the_fermi_level_eV": {"W57": -0.55}, "dipole_e_Å": 0.0}, {"state": "the arriving gas", "is": "a molecule of Si₂Cl₆", "lengths_Å": {"Si73–Si75": 2.33}, "bonded_neighbours_Å": {"Si73": "Cl80 2.03, Cl78 2.03, Cl79 2.03, Si75 2.33", "Si75": "Cl77 2.03, Cl76 2.03, Cl74 2.03, Si73 2.33"}, "bader_charges_e": {"Si73": 2.27, "Si75": 2.27}, "homo_lumo_gap_eV": {"r²SCAN+rVV10": 6.07}}, {"state": "the surface after the step", "is": "a minimum", "energy_eV": -1.04, "lengths_Å": {"Si73–Si75": 4.22, "Si73–O72": 1.62, "Si75–W57": 3.28}, "bonded_neighbours_Å": {"W57": "O69 2.24, 10 W at 2.63 to 3.19", "O72": "Si73 1.62, W64 2.15, W61 2.28", "Si73": "O72 1.62, Cl80 2.02, Cl79 2.02, Cl78 2.06", "Si75": "O69 1.64, Cl76 2.01, Cl74 2.02, Cl77 2.05"}, "bader_charges_e": {"W57": 0.18, "O72": -1.51, "Si73": 3.11, "Si75": 3.1, "sum over the atoms from the gas": 1.63}, "work_function_eV": 4.64, "dipole_e_Å": 0.29, "other_bonds_since_the_reactants": "O69–Si75 formed, and W60–O72 parted"}]}, "structures": {"about": "Positions in Å of the reacting groups and the atoms that hold them, with the vacuum along +z. The slab is periodic in its plane, so two bonded atoms may be printed a cell apart. The minima and saddles are r²SCAN+rVV10's.", "the surface before the step": "W57 -1.92 5.25 12.66; W60 -1.01 2.67 12.66; W61 0.93 5.14 12.72; W64 1.84 2.56 12.72; O69 -0.49 6.07 13.86; O72 0.42 3.49 13.85", "the surface after the step": "W57 -1.87 5.17 12.62; W60 -1.04 2.61 12.57; W61 0.91 5.14 12.78; W64 1.82 2.62 12.75; O69 -0.55 6.01 14.22; O72 1.38 3.74 14.53; Si73 2.27 3.65 15.87; Cl74 -1.76 4.13 16.21; Si75 -1.22 6.02 15.71; Cl76 0.08 6.81 17.03; Cl77 -2.94 7.12 15.78; Cl78 3.76 2.24 15.71; Cl79 3.18 5.42 16.24; Cl80 1.19 3.09 17.49"}, "run_times": ["search for the step's paths with the learned potential PET-MAD and D3(BJ), 2 runs (80 atoms): 7,468 to 10,510 s each on 16 vCPUs (AMD EPYC).", "first guesses at the step's saddles with the learned potential PET-MAD and D3(BJ), 2 runs (80 atoms): 406 to 419 s each on 16 vCPUs (AMD EPYC).", "searches for saddles and their ends with a learned potential, and not DFT, 4 runs (80 atoms): 4 to 695 s each on one shared H100.", "relaxations with a learned potential, and not DFT, 3 runs (80 atoms): 16 to 23 s each on one shared H100.", "checks of the proposed structures with the learned potential PET-MAD and D3(BJ), 3 runs (80 atoms): 28 to 44 s each on 8 vCPUs (AMD EPYC, Intel Xeon).", "search for the lowest product with the learned potential PET-MAD and D3(BJ) (80 atoms): 342 s on 16 vCPUs (AMD EPYC).", "r²SCAN+rVV10 relaxation in our DFT code, with the learned potential PET-MAD choosing the steps, 4 runs (72 to 80 atoms): 165 to 669 s each on 16 vCPUs (AMD EPYC, Intel Xeon).", "r²SCAN+rVV10 single point in our DFT code, with a search for lower electronic states, 4 runs (72 to 80 atoms): 915 to 1,217 s each on 16 vCPUs (AMD EPYC, Intel Xeon).", "r²SCAN+rVV10 relaxation of a molecule in our DFT code, with the learned potential PET-MAD choosing the steps (8 atoms): 18 s on 8 vCPUs (AMD EPYC).", "r²SCAN+rVV10 single point of a molecule in our DFT code, with a search for lower electronic states (8 atoms): 25 s on 8 vCPUs (AMD EPYC).", "rev-vdW-DF2 single point in our DFT code, with a search for lower electronic states, 3 runs (72 to 80 atoms): 497 to 568 s each on 16 vCPUs (Intel Xeon, Intel Xeon 6975P-C).", "RPBE single point in our DFT code, with a search for lower electronic states, 3 runs (72 to 80 atoms): 279 to 346 s each on 16 vCPUs (AMD EPYC, Intel Xeon).", "rev-vdW-DF2 single point of a molecule in our DFT code, with a search for lower electronic states (8 atoms): 36 s on 8 vCPUs (Intel Xeon).", "RPBE single point of a molecule in our DFT code, with a search for lower electronic states (8 atoms): 17 s on 8 vCPUs (Intel Xeon).", "r²SCAN+rVV10 force constants by finite differences in our DFT code, 2 runs (72 to 80 atoms): 1,666 to 3,614 s each on 16 vCPUs (AMD EPYC, AMD EPYC 9755).", "r²SCAN+rVV10 force constants by finite differences in our DFT code (8 atoms): 246 s on 8 vCPUs (Intel Xeon)."]}